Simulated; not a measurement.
{"material": "amorphous Si₈₂Y₁₈ oxynitride with 39% N", "nominal_atomic_percent": {"N": 23.99, "O": 37.52, "Si": 31.56, "Y": 6.93}, "how_its_cells_were_made": "The learned potential PET-MAD-S 1.6 cooled 6 melts of about 101 atoms (starting temperature 3600 to 4300 K) at 79 to 95 K/ps, with its pressure corrected to DFT's, to 45% of their starting temperature, and then to 300 K in a few ps. VASP, in r²SCAN+rVV10 without spin, then relaxed each glass's atoms and volume at 0 K. Springs kept the hot anions from pairing. So fast a quench leaves more disorder than a real glass has, and the composition may really crystallise or unmix.", "cell": "Number 1 of 6. One cell's values scatter about the glass's.", "atoms_in_the_cell": {"N": 25, "O": 39, "Si": 33, "Y": 7}, "structure": {"method": "A learned potential's quench, last relaxed in r²SCAN+rVV10 by our DFT code.", "cubic_cell_side_angstrom": 11.065, "positions_angstrom": {"N": [[1.7, 1.62, 7.73], [0.58, 6.7, 2.7], [2.84, 7.86, 9.98], [5.44, 10.5, 5.51], [3.44, 1.36, 5.37], [8.01, 6.19, 9.97], [8.88, 7.65, 7.6], [9.77, 7.82, 4.9], [3.78, 8.11, 7.3], [2.41, 3.47, 0.95], [0.77, 3.26, 10.09], [1.74, 4.91, 7.81], [4.18, 0.27, 7.97], [0.11, 7.96, 9.12], [1.79, 10.03, 8.61], [5.43, 9.08, 2.85], [9.66, 6.8, 1.21], [7.67, 5.79, 5.15], [1.08, 5.73, 10.51], [7.05, 0.53, 9.94], [6.94, 10.38, 7.86], [3.68, 3.43, 9.46], [10.16, 5.25, 8.58], [9.88, 10.64, 9.18], [4.66, 9.53, 9.7]], "O": [[2.59, 7.97, 3.86], [2.03, 5.77, 5.02], [3.67, 3.09, 3.25], [10.73, 4.31, 1.34], [10.41, 9.27, 2.36], [6.49, 2.8, 0.15], [5.07, 4.45, 1.5], [5.59, 6.51, 3.39], [6.96, 2.85, 2.71], [2.88, 9.94, 5.72], [9.43, 2.74, 5.01], [5.23, 6.57, 5.87], [0.39, 6.92, 6.76], [2.98, 5.57, 2.56], [4.47, 5.52, 8.13], [7.58, 4.66, 7.78], [0.74, 10.8, 3.94], [10.88, 4.71, 5.69], [1.27, 2.66, 5.4], [7.06, 1.4, 5.85], [9.31, 0.45, 3.16], [9.53, 5.26, 3.48], [6.26, 7.4, 8.2], [7.16, 7.42, 1.4], [5.78, 4.09, 4.91], [7.73, 4.88, 1.24], [8.53, 3.22, 9.66], [10.63, 9.48, 6.86], [0.21, 3.02, 3.33], [3.47, 9.7, 1.0], [4.09, 0.52, 2.76], [3.53, 3.54, 6.68], [8.2, 9.88, 5.72], [4.71, 7.41, 0.84], [0.37, 0.66, 1.58], [7.85, 8.89, 9.81], [2.39, 1.09, 10.26], [0.88, 8.32, 0.55], [8.99, 1.66, 0.44]], "Si": [[2.54, 2.76, 10.35], [4.39, 10.14, 2.22], [3.41, 4.31, 8.11], [10.89, 7.92, 1.68], [3.57, 4.14, 2.05], [10.37, 6.9, 8.05], [5.6, 10.78, 8.91], [7.72, 2.01, 10.52], [6.07, 5.67, 4.76], [10.41, 5.65, 2.2], [10.93, 3.28, 4.89], [1.01, 4.32, 0.4], [1.1, 5.51, 6.33], [0.64, 4.72, 9.11], [2.07, 6.47, 3.52], [4.91, 6.9, 7.49], [7.69, 7.54, 8.89], [1.25, 7.42, 10.3], [2.5, 2.28, 6.44], [10.68, 10.83, 2.74], [4.0, 0.0, 6.2], [9.04, 6.39, 4.59], [4.01, 8.56, 10.98], [9.2, 8.71, 6.24], [0.06, 9.61, 8.51], [8.11, 6.38, 0.61], [8.52, 4.76, 9.05], [6.94, 10.84, 6.21], [8.14, 10.4, 9.18], [6.53, 3.77, 1.43], [5.72, 7.58, 2.12], [2.54, 0.55, 8.62], [3.24, 8.92, 8.67]], "Y": [[5.33, 1.92, 4.25], [7.68, 3.54, 6.04], [9.2, 2.43, 2.6], [10.93, 1.1, 10.55], [4.47, 8.5, 5.0], [1.03, 9.04, 5.17], [2.03, 1.59, 3.39]]}}, "density": {"method": "The volume that VASP's r²SCAN+rVV10 gave after the learned potential's quench.", "known_error": "It was 4% from the measured density (root mean square) in 45 oxide glasses and dense films.", "g_per_cm3": 3.09}, "thermal_conductivity": {"method": "Calculated by the harmonic theory of Allen and Feldman, in r²SCAN+rVV10 without spin, by our plane-wave PAW DFT code. That relaxed the cell's atoms again at its volume, to 0.003 eV/Å, and found its force constants by perturbation theory, at 500 eV and Γ. They were interpolated to 4×4×4 wavevectors, with the long-ranged forces of the Born charges. A mode's diffusivity sums its couplings to the others by the heat flux, and we gave that sum's delta function a Gaussian's standard deviation of 1.5 meV, which is four spacings of the lower half of the modes. The modes have Bose–Einstein statistics, and the structure is frozen at every temperature. Anharmonicity, the long free paths of sound waves, any electrons' heat and a film's interfaces are left out.", "known_error": "It usually reads low, and it failed its check on films. For about 55 bulk oxide glasses at room temperature, it gave a median 0.8 of the measured value, and 0.65 to 1.1 for eight in ten. About a quarter of those were measured as diffusivities, which we multiplied by our own heat capacities. For 19 oxide and nitride films the median was 0.8 too, but that range was 0.5 to 1.6, and it predicted the changes between one laboratory's films no better than assuming none. In–Zn and In–Ga–Zn oxides read 0.45 to 0.75, and no oxide of Hf or Zr could be checked. Other temperatures are nearly unchecked, and the cold values can be much lower still, as Si₃N₄'s was at 100 K.", "at_300_k_w_per_m_k": 0.887, "along_x_y_and_z_at_300_k_w_per_m_k": [0.923, 0.88, 0.857], "by_temperature_w_per_m_k": {"100 K": 0.393, "150 K": 0.576, "200 K": 0.711, "250 K": 0.811, "300 K": 0.887, "400 K": 0.989, "500 K": 1.05, "600 K": 1.09}}, "dielectric_response": {"method": "Perturbation theory in r²SCAN+rVV10 by our DFT code, on a shifted 2×2×2 mesh, with the ions' part from the harmonic modes at Γ. One soft mode can dominate that part in a cell.", "known_error": "These weren't themselves checked against measurements. In 356 oxide cells both constants were a median 2% above those of a method in VASP, whose static constant erred by about 25% against measured oxides. That one was 1.6 to 1.8 times too high for five of nine films with much La or Zr, and only 0.4 to 0.6 of the four highest measured constants, those of Nb₂O₅, SrTa₂O₆, LaLuO₃ and a bismuth borate.", "electronic_dielectric_constant": 3.17, "static_dielectric_constant": 7.76, "mean_born_charges_e": {"N": -2.21, "O": -1.93, "Si": 3.18, "Y": 3.69}}, "run_times": ["r²SCAN+rVV10 relaxation, perturbation theory with a field and Allen–Feldman sums in our DFT code (104 atoms): 484 s on 16 vCPUs (AMD EPYC)."]}